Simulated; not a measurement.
{"formula": "Ag2CrO2", "space_group": "P-3m1", "property": "optical response and colour of a metal", "method": {"name": "r²SCAN+U (U = 1 eV on Cr)", "program": "dft", "known_error": "In our tests on 21 metals, its reflectance near 633 nm missed the measured one by 4 percentage points in the median, but by 19 to 28 in copper, TiN and AuAl₂, and in an earlier test by 38 in VN."}, "notes": ["The spectrum is that of independent particles, without local fields or spin–orbit coupling. The free electrons' damping isn't calculated, but taken as 0.1 eV. The transitions between bands are smeared by 0.1 eV, and their lifetimes, which would smooth peaks and dips, are left out.", "A reflectance is a flat surface's at normal incidence, and the colour is that of its mirror reflection in daylight. They and ε are means over polarisations. The film is free-standing and has that mean ε, and the sunlight is AM1.5G. The sphere is far smaller than the wavelength, and a value for a range is a mean over photon energy. The dip is the lowest clear local minimum from 390 to 750 nm, and its place is only rough.", "r²SCAN+U puts the filled d bands of Ag too high, so any transitions from them begin too low, in a true metal by some tenths of an eV. These are the figures of the magnetic order that is given, and can change much with that order. The plasma energy and colour can be far off if the moments are false.", "The lowest plasmon is taken as the first energy at which ε₁ rises through zero with an ε₂ under 2, or under 5 if that zero is sharp. The strongest peak of energy loss can lie far higher.", "The remaining notes are on the crystal's structure and ground state.", "r²SCAN+U can choose the wrong magnetic order, or give one to a crystal that really has none."], "caution": "The crystal's structure or ground state is in some doubt; see the notes after the results.", "structure": {"cell": {"a": 2.952, "c": 8.665}, "sites": [["Ag", "2d", "1/3", "2/3", 0.3692], ["Cr", "1a", 0, 0, 0], ["O", "2d", "1/3", "2/3", 0.1154]], "relaxed_in": "r²SCAN+U (U = 1 eV on Cr)", "starting_structure": "a calculated one from the Materials Cloud three-dimensional crystals database, as copied in the data set Massive Atomic Diversity"}, "values": {"unscreened_plasma_energy_of_free_electrons_eV": 3.88, "least_unscreened_plasma_energy_over_polarisations_eV": 2.2, "polarisation_of_plasmon_and_onset": "across c", "lowest_plasmon_eV": 2.23, "interband_onset_eV": null, "width_of_clear_window_above_plasmon_eV": 0.0, "reflectance_percent": {"450 nm": 16, "550 nm": 21, "633 nm": 39, "650 nm": 41}, "permittivity_at_633_nm": {"ε1": 1.4, "ε2": 1.7}, "dip_in_reflectance": {"wavelength_nm": 460, "reflectance_percent": 16}, "interband_ε2": {"0.5 eV": 14, "0.75 eV": 24, "1 eV": 10, "1.25 eV": 3.5, "1.5 eV": 1.4, "2 eV": 1.5, "3 eV": 3.2, "5 eV": 5.2}, "colour_CIELAB": {"L*": 56, "a*": 17, "b*": 14, "C*": 21}, "sunlight_absorbed_by_an_opaque_piece_percent": 55, "daylight_through_a_10_nm_film_percent": 81, "width_of_hyperbolic_range_eV": 0.77, "absorption_of_a_small_sphere_in_water_um2_per_um3": {"400 to 700 nm": 21, "700 to 1350 nm": 14}, "mean_interband_ε2_from_800_to_2500_nm": 11}, "ground_state": {"method": "r²SCAN+U", "program": "dft", "energy_above_hull_meV_per_atom": 21, "magnetic_order": "ferromagnetic"}, "notes_on_the_results": {"notes": ["The free electrons' plasma energy is 3.88 eV (4.5 across c and 2.2 along c). The plasmon is given for light polarised across c, where the crystal conducts best. With the transitions between bands, the lowest plasmon lies at 2.23 eV, where that polarisation's ε₁ rises through zero and ε₂, with the free electrons' part, is 1.8. By axis, the lowest plasmons are: 2.23 eV across c and none under 8 eV (a zero at 0.90 eV is too damped) along c.", "Up to 8 eV, the mean ε₂ of the transitions between bands has local peaks of 24 at 0.7 eV, 8.6 at 4.0 eV, 5.6 at 4.9 eV and 5.5 at 5.7 eV. For light polarised across c, the ε₂ of the transitions between bands is already over 1 at 0.3 eV, the lowest energy that is looked at, so no onset is given. It is over 1 at the plasmon, so no clear window, in which it would stay under 1, opens there.", "At 633 nm, by axis, ε is −1.8 + 2.1i across c and 8.0 + 0.87i along c. Depending on the polarisation, it reflects 47% across c and 23% along c, a contrast of 24 points.", "Between 0.5 and 5 eV, a small sphere of it in water absorbs with its most prominent peak at 1.75 eV, where its cross-section for each volume is 61 μm² per μm³ and ε is −3.6 + 2.0i for the polarisation that absorbs most. The sphere's plasmon needs ε₁ near −3.5 and a small ε₂.", "From 1.14 eV to 1.91 eV the crystal is hyperbolic: ε₁ is negative for one polarisation and positive for another, and in both larger in size than ε₂. The loss matters least at 1.48 eV, where ε is −9.0 + 2.6i across c and 5.3 + 0.63i along c. Its lower end is set by the positive ε₁, and just beyond it ε is 2.2 + 2.3i along c. Its upper end is set by the negative ε₁, and just beyond it ε is −2.1 + 2.2i across c.", "The remaining notes are on the crystal's structure and ground state.", "The crystal comes out as a metal with its U, which suits insulators: a U favours moments, and an order of charges or orbitals that would open a gap can be missed."]}, "run_times": {"this_property": ["r²SCAN+U single point with independent-particle optics (5 atoms, 2,304 k-points, 27 empty bands, spin-polarised): 30 min on 4 vCPUs (AMD EPYC)."]}}